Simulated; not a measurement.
{"series": "Al0.75Sc0.25N with 3 X on cation sites and 1 cation vacancy, in a cell of 48 formula units, as a film at +3% strain", "what_changes": "the element X", "about": "These values are gathered from the members' own records, and the series may have further members that aren't given here. A pair of members is compared in the methods that have both. The methods disagree on it if two put it in opposite orders, each by more than any stated margin, and it's otherwise too close to tell if one is within that margin. Signs are counted likewise. A percentage is null where the mean size is within the margin. Agreement between methods doesn't show that they're right.", "quantities": [{"quantity": "the wurtzite phase's gap, in eV", "methods_and_checks": ["DFT, from structures that the learned potential PET-MAD proposed. Each semilocal functional has its own relaxations, and any other method is a single point on those of r²SCAN+rVV10. A film is a bulk cell, strained from its own composition's stress-free wurtzite phase. The gap counts a defect's level. The nearest checks against measurements follow. The HSE06 gap, against AlScN, AlBN, AlYN and ZnMgO films: 12% off on 13 values (mark 10%); the changes are 39% off; 7 of 8 go the right way. This missed our marks."], "members": [{"member": "Hf", "note": "No value, as the wurtzite phase had 1 of its 24 columns turn over."}, {"member": "Zr", "r²SCAN+rVV10": 2.71, "r²SCAN": 2.71, "PBEsol": 2.16, "LDA": 2.09, "HSE06": 3.53}, {"member": "Si", "r²SCAN+rVV10": 3.0, "r²SCAN": 3.02, "PBEsol": 2.54, "LDA": 2.47, "HSE06": 3.89}], "agreement": {"margin": 0.03, "all methods": {"on_each_member's_sign": {"agree": 2, "disagree": 0}, "on_each_pair's_order": {"agree": 1, "disagree": 0}}, "r²SCAN against r²SCAN+rVV10": {"on_each_member's_sign": {"agree": 2, "disagree": 0}, "on_each_pair's_order": {"agree": 1, "disagree": 0}, "mean_difference": 0.01, "mean_absolute_difference_as_percent_of_the_mean_size": 0.4, "mean_absolute_difference_in_changes_between_members_as_percent_of_their_mean_size": 6.9}, "PBEsol against r²SCAN+rVV10": {"on_each_member's_sign": {"agree": 2, "disagree": 0}, "on_each_pair's_order": {"agree": 1, "disagree": 0}, "mean_difference": -0.505, "mean_absolute_difference_as_percent_of_the_mean_size": 17.7, "mean_absolute_difference_in_changes_between_members_as_percent_of_their_mean_size": 31.0}, "LDA against r²SCAN+rVV10": {"on_each_member's_sign": {"agree": 2, "disagree": 0}, "on_each_pair's_order": {"agree": 1, "disagree": 0}, "mean_difference": -0.575, "mean_absolute_difference_as_percent_of_the_mean_size": 20.1, "mean_absolute_difference_in_changes_between_members_as_percent_of_their_mean_size": 31.0}, "HSE06 against r²SCAN+rVV10": {"on_each_member's_sign": {"agree": 2, "disagree": 0}, "on_each_pair's_order": {"agree": 1, "disagree": 0}, "mean_difference": 0.855, "mean_absolute_difference_as_percent_of_the_mean_size": 29.9, "mean_absolute_difference_in_changes_between_members_as_percent_of_their_mean_size": 24.1}}}]}